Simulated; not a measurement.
{"formula": "AgSbO3", "space_group": "Fd-3m", "property": "an insulator's optical gap, which is its quasiparticle gap less the exciton's binding", "method": {"name": "G₀W₀ with the Wannier–Mott model, starting from the crystal as relaxed in r²SCAN", "program": "dft", "as_run": ["Optical gap by G₀W₀, with the Wannier–Mott model in place of the Bethe–Salpeter equation, in the DFT code, from r²SCAN's states on its structure from r²SCAN. Spin–orbit coupling, phonons and the ions' screening are left out."], "by_quantity": ["optical gap: G₀W₀ and the Wannier–Mott model, for the lowest exciton, which may be dark or indirect; with the binding by the Wannier–Mott model"], "in_general": "The lowest singlet exciton's binding energy is taken off G₀W₀'s gap from r²SCAN. Spin–orbit coupling, phonons and the ions' screening are left out. The result missed 45 measured optical gaps above 3 eV by 0.4 eV on average, against HSE06's 0.8. It averaged 0.3 eV too low above 5 eV. Those tests extrapolated the basis, where this calculation takes the DFT code's correction for it, and their errors needn't hold where compact d or f levels form a band edge. The DFT code calculates the quasiparticle levels and solves the equation. Our own scripts extrapolate both in k-points, apply the DFT code's correction for the incomplete basis, subtract the binding from the gap, and use the Wannier–Mott formula for an exciton that is too wide.", "caveats": ["No parameter was fitted to measurement, but r²SCAN is G₀W₀'s usual start here because it came nearest to measured gaps in tests, which may have included this crystal."]}, "notes": ["Optical gap by G₀W₀, with the Wannier–Mott model in place of the Bethe–Salpeter equation, in the DFT code, from r²SCAN's states on its structure from r²SCAN. Spin–orbit coupling, phonons and the ions' screening are left out."], "caution": "Some of these results are doubtful; see the notes after them.", "structure": {"origin_choice": 2, "cell": {"a": 10.285}, "sites": [["Ag", "16c", 0, 0, 0], ["Sb", "16d", 0.5, 0.5, 0.5], ["O", "48f", 0.4257, 0.125, 0.125]], "relaxed_in": "r²SCAN", "starting_structure": "a measured one from the Crystallography Open Database"}, "values": {"optical_gap_by_G₀W₀_and_the_Wannier–Mott_model_in_eV": "2.53 (with the binding by the Wannier–Mott model)", "energy_of_the_lowest_direct_exciton_by_G₀W₀_and_the_Wannier–Mott_model_in_eV": 2.56, "excess_of_the_least_direct_gap_over_the_band_gap_by_G₀W₀_before_the_exciton_in_eV": 0.03, "binding_energy_of_the_exciton_that_the_optical_gap_counts_in_eV": "0.18 (by the Wannier–Mott model)", "band_gap_by_G₀W₀_before_the_exciton_in_eV": 2.71, "is_found_to_have_a_dark_or_weak_lowest_exciton_with_no_bright_line_within_0.4_eV_(counted_as_no_if_its_brightness_isn't_calculated)": false}, "notes_on_the_results": {"notes": ["Band gap by G₀W₀: 2.71 eV, indirect, from L to Γ. The least direct gap is 2.74 eV, at Γ. Other k-points, in another valley or along a flat band, lie so near an edge in energy that whether the gap is direct is too close to tell. Taken at face value, the valence band is 0.01 eV lower at a point near k = (0.25, 0.25, 0.25) than at L. In r²SCAN the valence-band top is at Γ, where G₀W₀'s band is too near its own top to tell which is higher. Here k is in the reciprocal axes of the conventional cell.", "The exciton is too wide for the equation's k-meshes, so its binding there isn't settled. The Wannier–Mott model stands in, with r²SCAN's masses and an electronic permittivity of 4.25 by perturbation theory. It gives a binding energy of 0.18 eV. The exciton's brightness isn't calculated.", "Optical gap: 2.53 eV, with a numerical error of about 0.27 eV. That error's share from the basis isn't measured for this crystal, but is taken as 40% of G₀W₀'s correction for it, and at least 0.25 eV. The binding energy is taken off the band gap, which lies a little under the least direct one.", "The compact d levels of Ag converge very slowly with the basis in GW, so where they form a band edge, the gap rests on the DFT code's correction for that basis, and may be off by a few tenths of an eV. Spin–orbit coupling narrows r²SCAN's gap by 0.13 eV, which isn't included."], "on_the_method": {"caveats": ["The exciton is too wide for the equation's k-meshes, so its binding there isn't settled. The Wannier–Mott model stands in, with r²SCAN's masses and an electronic permittivity of 4.25 by perturbation theory. It gives a binding energy of 0.18 eV.", "The compact d levels of Ag converge very slowly with the basis in GW, so where they form a band edge, the gap rests on the DFT code's correction for that basis, and may be off by a few tenths of an eV."], "uncertainty_of_the_calculation": {"optical gap": "0.27 eV"}}}, "run_times": {"this_calculation": ["G₀W₀@r²SCAN quasiparticle energies with their ground state (20 atoms, 16 k-points, 722 bands, 100 eV screening cutoff): 15 s on 4 vCPUs (AMD EPYC).", "G₀W₀@r²SCAN quasiparticle energies with their ground state (20 atoms, 4×4×4 k-mesh, 722 bands, 100 eV screening cutoff): 21 s on 16 vCPUs (AMD EPYC).", "G₀W₀@r²SCAN quasiparticle energies without the basis correction, with their ground state (20 atoms, 4×4×4 k-mesh, 722 bands, 100 eV screening cutoff): 24 s on 16 vCPUs (Intel Xeon).", "G₀W₀@r²SCAN quasiparticle energies with the basis correction, with their ground state (20 atoms, 4×4×4 k-mesh, 475 bands, 100 eV screening cutoff): 27 s on 16 vCPUs (Intel Xeon).", "r²SCAN single point with band energies, 2 runs (20 atoms, 5×5×5 k-mesh): 5 s (bands at 3 k-points) and 9 s (bands at 8 k-points) on 4 vCPUs (AMD EPYC).", "r²SCAN single point with band energies (20 atoms, 5×5×5 k-mesh, bands at 53 k-points): 8 s on 16 vCPUs (AMD EPYC).", "r²SCAN DFPT permittivity and Born charges with their ground state (20 atoms, 6×6×6 k-mesh, 6×6×6 k-mesh for the field's response in a reduced basis): 2.0 min on 16 vCPUs (AMD EPYC).", "BSE@r²SCAN singlet and triplet excitons with their ground state and RPA screening, 4 runs (20 atoms, 16 valence and 1 conduction band, 218 empty bands in the screening, 50 eV screening cutoff): from 17 s (3×3×3 k-mesh) to 12 min (5×5×5 k-mesh) on 16 vCPUs (AMD EPYC), summing to 22 min.", "r²SCAN+SOC single point with band energies (20 atoms, 4×4×4 k-mesh, with a search for the band edges over many further k-points): 9 s on 16 vCPUs (AMD EPYC).", "Together these used 6.8 vCPU-hours."]}}